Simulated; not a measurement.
{"formula": "Si0.933Tc0.067C", "space_group": "F-43m", "property": "random alloy", "of": {"alloy": "Si1-xTcxC", "x": 0.067}, "method": {"name": "r²SCAN on a special quasirandom cell of 60 atoms, at 0 K and without the entropy of mixing; the gap is HSE06's without spin–orbit coupling, from that cell's highest filled level to its lowest empty one", "program": "The DFT code, and icet 4.0 for the arrangement", "known_error": "In our one test on a magnet of a 4d or 5d metal HSE06's gap was about 2 eV wider than the measured one, and in 44 magnetic insulators of 3d metals it missed by 0.7 eV on average."}, "notes": ["The gap is that of one small arrangement, whose outermost levels may lie on a few atoms, so it can differ in a larger cell.", "In our tests two codes' mixing energies differed by up to 1.3 meV per atom, which here would be 0.04 eV in the interaction parameter.", "The cell's spins were started in the ferromagnetic order that was found for TcC. No other start was tried, so a lower state may exist, and a real alloy's spins may be disordered. The mixing energy is taken from each end member's own lowest state, which for SiC has no moments.", "HSE06 can hold up the moments of an open d shell, and open a false gap in a compound that is really a metal, or make a real gap far too wide.", "r²SCAN can choose the wrong magnetic order for an end member, or give one to a crystal that really has none.", "The cell holds only 2 Tc atoms, so it is a rough stand-in for a random alloy.", "The distances are means over each shared site's 4 nearest atoms.", "Technetium has no stable isotope, so this crystal is radioactive."], "structure": {"cell": {"a": 4.381}, "sites": [[{"Si": 0.933, "Tc": 0.067}, "4a", 0, 0, 0], ["C", "4c", 0.25, 0.25, 0.25]], "relaxed_in": "r²SCAN", "starting_structure": "one between the relaxed SiC and TcC, both begun in the structure of SiC, which is a measured one from the Crystallography Open Database"}, "values": {"band_gap_eV": 0.73, "mixing_energy_meV_per_atom": 74.5, "interaction_parameter_eV_per_shared_site": 2.393, "formation_energy_eV_per_atom": -0.176, "net_spin_moment_μB_per_atom": 0.03, "mean_sizes_of_spin_moments_in_atomic_spheres_μB": {"Tc": 0.62}, "density_g_per_cm3": 3.53, "volume_Å3_per_atom": 10.51, "volume_above_vegards_law_percent": 0.6, "mean_nearest_neighbour_distances_Å": {"Si–C": 1.89, "Tc–C": 2.02}}, "ground_state": {"method": "r²SCAN", "program": "dft", "energy_above_hull_meV_per_atom": 121}, "notes_on_the_results": {"notes": ["Among measured and predicted phases the hull is of SiC (P6_3mc), Tc4Si7 (Cm) and C, and lies 47 meV per atom below the end members in this structure, from which the mixing energy is taken.", "The structure is the supercell's average, in SiC's symmetry, and the atoms lie up to 0.22 Å from its sites. A learned potential took the relaxation's first steps, and DFT finished it.", "The formation energy is relative to diamond Si, hcp Tc and graphite."]}, "run_times": {"this_property": ["r²SCAN single point, 2 runs (2 atoms): 6 s (12×12×12 k-mesh) and 9 s (432 k-points, spin-polarised) on 4 vCPUs (Intel Xeon).", "r²SCAN relaxation (2 atoms, 432 k-points, 4 steps): 5 s on 4 vCPUs (Intel Xeon).", "r²SCAN single point with band energies, 4 runs (2 atoms, 432 k-points): from 3 s (bands at 4 k-points) to 6 s (bands at 23 k-points) on 4 vCPUs (Intel Xeon), summing to 19 s.", "The learned potential PET-MAD, first guess at the structure, which DFT may not use (2 atoms): 10 s on 4 vCPUs (AMD EPYC).", "r²SCAN single point, 13 runs: from 3 s (2 atoms, 13×13×13 k-mesh, light settings) to 10 s (4 atoms, 1,372 k-points, spin-polarised, light settings) on 4 vCPUs, summing to 75 s.", "r²SCAN single point, 2 runs (spin-polarised): 9 s (8 atoms, 1,024 k-points, light settings) and 12 min (60 atoms, 378 k-points) on 16 vCPUs (Intel Xeon).", "r²SCAN relaxation, 6 runs: from 5 s (2 atoms, 11×11×11 k-mesh, spin-polarised, 2 steps) to 31 s (4 atoms, 768 k-points, spin-polarised, 5 steps) on 4 vCPUs, summing to 85 s.", "r²SCAN relaxation, 5 runs: from 10 s (8 atoms, 512 k-points, 5 steps) to 3.9 min (60 atoms, 80 k-points, spin-polarised, 5 steps) on 16 vCPUs (Intel Xeon), summing to 5.1 min.", "r²SCAN single point with band energies, 2 runs (2 atoms, 20×20×20 k-mesh, spin-polarised): 15 s (bands at 22 k-points) and 30 s (bands at 256 k-points) on 4 vCPUs (Intel Xeon).", "r²SCAN single point with band energies, 2 runs (60 atoms, 378 k-points, spin-polarised): 11 min (bands at 7 k-points) and 12 min (bands at 156 k-points) on 16 vCPUs (Intel Xeon).", "The learned potential PET-OMat, relaxations of the shaken end members, with the choice of their supercell (60 atoms): 57 s on 4 vCPUs (Intel Xeon).", "icet and the learned potential PET-OMat, search for a special quasirandom structure, and its relaxation to start DFT from (60 atoms): 16 s on 4 vCPUs (Intel Xeon).", "r²SCAN relaxation, unconverged (60 atoms, 80 k-points, spin-polarised, 6 steps): 9.7 min on 16 vCPUs (Intel Xeon).", "HSE06 single point with band energies (60 atoms, 18 k-points, bands at 5 k-points, spin-polarised): 4.7 min on 32 vCPUs (Intel Xeon).", "HSE06 single point, with its SCF unconverged (60 atoms, 18 k-points, spin-polarised): 3.9 min on 32 vCPUs (Intel Xeon).", "HSE06 single point (60 atoms, 18 k-points, spin-polarised): 11 min on 32 vCPUs (Intel Xeon).", "Together these used 24 vCPU-hours.", "Its runs, timed or not, include those on its pure end members."]}}